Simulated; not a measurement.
{"formula": "LaFe4Sb12", "space_group": "Im-3", "property": "the elastic constants, and the bulk, shear and Young's moduli", "method": {"name": "small strains, starting from the crystal as relaxed in revPBE", "program": "our DFT code", "run_in": "revPBE", "as_run": ["Our DFT code strained the relaxed crystal, in revPBE."], "in_general": "The cell is strained slightly along each independent direction, its atoms are relaxed, and the elastic constants are read from the stresses, in the ground state's own method and magnetic order. The moduli are Hill's means for a dense polycrystal at 0 K. They say how a perfect crystal gives at first, and nothing of when it yields or breaks. Our DFT code, VASP or ABINIT gives the forces and stresses, and our own scripts fit the constants to them. Outside our DFT code they also relax the atoms, and they correct VASP's stress for its cutoff."}, "notes": ["Our DFT code strained the relaxed crystal, in revPBE."], "structure": {"cell": {"a": 9.241}, "sites": [["La", "2a", 0, 0, 0], ["Fe", "8c", 0.25, 0.25, 0.25], ["Sb", "24g", 0, 0.1626, 0.3352]], "relaxed_in": "revPBE", "starting_structure": "a calculated one from the Materials Project"}, "values": {"bulk_modulus_in_GPa": 82, "shear_modulus_in_GPa": 55, "Young's_modulus_in_GPa": 135}, "notes_on_the_results": {"notes": ["Elastic constants in GPa (atoms relaxed under strains of about 2%): C₁₁ = 182, C₁₂ = 32.6, C₄₄ = 45.1.", "A polycrystal, by Hill's mean: bulk modulus 82.3 GPa, shear modulus 55.2 GPa, Young's modulus 135 GPa, Poisson's ratio 0.23."]}, "run_times": {"this_calculation": ["Our DFT code, revPBE relaxation in a fixed cell for the elastic constants, 3 runs (17 atoms, 9×9×9 k-mesh, spin-polarised): from 56 s (3 steps) to 10 min (5 steps) on 16 vCPUs (AMD EPYC), summing to 19 min."]}}